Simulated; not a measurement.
{"step": "Ta(C2H5)Cl4* + H* → TaCl4* + C2H6*", "face": "Al₃Ta(110)", "about": "Part of a network of reactions for the thermal atomic layer deposition of Al3Ta on itself. The slab was cut from the crystal at rev-vdW-DF2's lattice (a = 3.846, c = 8.550 Å), and is 8.1 Å thick, with its lowest 57% of atoms held and Al outermost. In rev-vdW-DF2 it had the lowest surface energy of 23 endings of 9 low-index faces that aren't polar, each in its smallest cell, at chemical potentials midway between those of the film's equilibria with its two neighbouring solids. In rev-vdW-DF2's tests of this slab with Cl, CO and an adatom, a finer k-mesh than the energies' moved an energy of adsorption by up to 0.01 eV (0.7%), a wider cell (where the site was the same) by 0.01 eV (0.6%), and more held layers by 0.04 eV (2.3%), where the percentages are of those energies' mean size.", "method": "Plane-wave PAW DFT in our DFT code. rev-vdW-DF2 made the structures and vibrations, from starts that learned potentials proposed, and r²SCAN+rVV10, optB88-vdW and RPBE are single points on those structures. optB88-vdW is close kin to rev-vdW-DF2, so their agreement shows little, and RPBE has no dispersion, so it binds large fragments too weakly. A star marks what is adsorbed. Each fragment is alone in its cell on a clean face, where a film that grows is crowded and rough. Energies are electronic, with no zero-point energy unless they say so. The slab is Al66Ta18, with its lowest 48 atoms held, in a cell of 1.40 nm² by 25 Å, with a dipole correction. Its k-mesh is 2×2 shifted for structures and 3×3 for energies, which are extrapolated from a Gaussian smearing of 0.2 eV. Each energy had a search for lower electronic states. rev-vdW-DF2's also tested for a magnet, and the other methods have spin only where it found one. Wavenumbers are with the slab held still, so by the reduced mass the stretch of a bond to one of its atoms is too low, by up to about half where that atom is much the lighter. Reactants and products are each at their lowest found, and apart, from runs that aren't among those timed here. Atoms count as bonded within 1.22 times the sum of their covalent radii plus 0.1 Å, and hollows of different stacking aren't told apart.", "search": "The learned potential PET-MAD began 18 scans and 40 guesses with the bonds half made, and refined the lowest, which it also tried at 24 other places. Another learned potential climbed from 32 copies of the lowest tops. DFT tried 3 of the lowest paths, and a lower one may exist. Moves between sites and conformers are taken to be faster than the step. One calculator jumped between all these structures, which is the likely cause of any warning on its trajectory's energy.", "known_errors": ["Against 15 barriers of small molecules on Ru, Rh, Ir and NiAl, derived from measurements (three are those of functionals that match molecular beams, one of them RPBE), the mean absolute error was 0.41 eV (46% of the mean size) in rev-vdW-DF2, 0.50 (55%) in r²SCAN+rVV10, 0.35 (39%) in optB88-vdW and 0.16 (18%) in RPBE. On average rev-vdW-DF2 put the 7 from the gas 0.56 eV (77%) too low, the 5 splittings on the surface 0.29 eV (31%) too low and the 3 recombinations 0.28 eV (22%) too high. In rev-vdW-DF2, 29 differences between them of over 0.2 eV (0.87 on average) were 58% off, and 86% had the right sign. So rev-vdW-DF2 missed our pass mark (0.2 eV and 25%, with differences under 50% off and 85% right in sign). RPBE met it. Trends between faces are barely tested. No measured case had a halogen, a precursor or a large ligand, or was on Mo or a silicide.", "In all 26 whole reactions that were checked against tabulated enthalpies (of metal halides, carbonyls and RuO₄), all four methods put the way from the gaseous precursor to the film too far uphill, by a mean 1.6 to 1.9 eV a molecule (47% to 57% of the mean size). Their spread doesn't show this error, and how it's shared among the steps is unknown.", "A random 162 steps were searched again on PET-MAD alone, about three times as hard and from another seed. In rev-vdW-DF2 its top was over 0.1 eV lower (about 14% of a typical barrier) in 24, and that much higher in 11. Only 10 of the lower ones were converged saddles that lead to the products, and those were at most 0.5 eV lower.", "As a test of the program alone, VASP made r²SCAN+rVV10 single points on the same structures for 1099 steps of smaller fragments without spin. Its barriers differed from our DFT code's by a mean 0.004 eV (0.6% of their mean size), and by at most 0.03."], "outcome": "The top is a saddle that was converged on DFT's forces, with a negative curvature along its mode. DFT relaxations from its two sides gave the structures before and after it. Those could stop at 0.05 eV/Å, so either may be a shelf and no true minimum.", "top_above_the_reactants_eV": {"rev-vdW-DF2": 0.25, "r²SCAN+rVV10": 0.37, "optB88-vdW": 0.3, "RPBE": 0.36, "range": "0.12 eV, 38% of their mean size (0.12 eV without RPBE)"}, "reaction_energy_eV": {"rev-vdW-DF2": -1.44, "r²SCAN+rVV10": -1.39, "optB88-vdW": -1.41, "RPBE": -1.67, "range": "0.28 eV, 19% of their mean size (0.05 eV without RPBE)", "signs": "agree"}, "rates": {"about": "By transition-state theory, at kT/h over the highest in free energy of the top and the two sides, with no tunnelling, diffusion or count of equivalent paths. Where two fragments meet, a constant is per site, and is to be multiplied by both coverages. The adsorbate's atoms vibrate harmonically on a rigid slab, with imaginary modes and those under 50 cm⁻¹ raised to that, which understates the entropy of what is loosely bound.", "°C": [200, 300, 400], "forward": {"rev-vdW-DF2_zero_point_change_to_the_top_eV": 0.02, "rev-vdW-DF2_prefactor_over_the_top_at_300_°C_per_s": "5.1e+12", "log10_rate_constant_per_s": {"rev-vdW-DF2": [9.8, 10.3, 10.7], "r²SCAN+rVV10": [8.5, 9.3, 9.8], "optB88-vdW": [9.2, 9.9, 10.3], "RPBE": [8.6, 9.4, 9.9], "range": [1.3, 1.0, 0.9], "range_without_RPBE": [1.3, 1.0, 0.9]}}, "backward": {"rev-vdW-DF2_zero_point_change_to_the_top_eV": -0.09, "rev-vdW-DF2_prefactor_over_the_top_at_300_°C_per_s": "2.2e+10", "log10_rate_constant_per_s": {"rev-vdW-DF2": [-6.7, -3.7, -1.7], "r²SCAN+rVV10": [-7.4, -4.3, -2.2], "optB88-vdW": [-6.9, -3.9, -1.8], "RPBE": [-10.3, -6.7, -4.2], "range": [3.6, 3.0, 2.5], "range_without_RPBE": [0.7, 0.6, 0.5]}}}, "in_rev-vdW-DF2": {"apart": {"Ta(C2H5)Cl4*": "Ta to 4 Al and 1 Ta; Cl to 1 Al (×4)", "H*": "H to 2 Al", "TaCl4*": "Ta to 4 Al and 1 Ta; Cl to 1 Al (×4)", "C2H6*": "no bond to the slab"}, "along_the_path": {"before": {"eV_against_the_top_on_the_structures_mesh": -0.59, "parting_Ta1–C2_Å": 2.26, "forming_C2–H13_Å": 2.27, "bonded": "Ta to 3 Al and 1 Ta; Cl to 1 Al (×3); H to 1 Al"}, "top": {"eV_against_the_top_on_the_structures_mesh": 0.0, "parting_Ta1–C2_Å": 2.5, "forming_C2–H13_Å": 1.41, "bonded": "Ta to 4 Al and 1 Ta; Cl to 1 Al (×3); H to 1 Al"}, "after": {"eV_against_the_top_on_the_structures_mesh": -1.77, "parting_Ta1–C2_Å": 5.77, "forming_C2–H13_Å": 1.1, "bonded": "Ta to 4 Al and 1 Ta; Cl to 1 Al (×4)"}}, "at_the_top": {"bonds_to_the_slab_Å": {"Ta1–Al(s)": [2.84, 3.08, 3.21, 3.34], "Ta1–Ta(s)": [3.04], "Cl10–Al(s)": [2.28], "Cl11–Al(s)": [2.29], "Cl12–Al(s)": [2.25], "H13–Al(s)": [2.02]}, "own_bonds_Å": {"Ta1–C2": 2.5, "C2–C5": 1.53, "Ta1–Cl9": 2.41, "Ta1–Cl10": 2.56, "Ta1–Cl11": 2.65, "Ta1–Cl12": 2.61, "Ta1–H13": 1.84}, "bader_charge_e": -1.88, "bader_charges_e": {"Ta1": 1.48, "C2": -0.21, "C5": 0.02, "Cl9": -0.56, "Cl10": -0.76, "Cl11": -0.77, "Cl12": -0.76}, "work_function_eV": {"clean": 4.01, "with_it": 4.82}, "d_band_centre_of_the_bonded_atoms_when_clean_eV": 0.47, "largest_move_of_a_slab_atom_Å": 0.14, "wavenumbers_cm-1": "731i 40 49 58 72 93 107 114 121 128 160 180 192 203 213 249 260 275 281 291 308 368 665 810 954 967 1037 1155 1216 1354 1382 1427 1443 1784 2908 2918 2977 3014 3054", "structure_Å": "Ta1 0.00 0.00 1.84; C2 2.35 -0.42 2.60; H3 3.03 -0.11 1.79; H4 2.24 0.42 3.30; C5 2.86 -1.64 3.36; H6 2.96 -2.53 2.71; H7 3.85 -1.43 3.79; H8 2.17 -1.90 4.17; Cl9 -0.18 -0.09 4.24; Cl10 0.95 2.33 2.35; Cl11 -2.19 1.43 2.24; Cl12 -1.64 -1.97 2.33; H13 1.40 -1.19 1.91; Ta(s) -0.39 0.13 -1.18; Al(s) 0.98 -2.04 0.13; Al(s) -1.81 2.21 0.12; Al(s) -1.80 -2.01 0.09; Al(s) 0.99 2.31 0.07"}}, "doubts": ["Some of these results are doubtful; see the notes after them."], "notes_on_the_results": {"doubts": ["TaCl4* had the program's warning on its electronic state: unconfirmed state.", "The minimum just before the top, with the reactants side by side, lies 0.32 eV below them apart, so the barrier from there is that much higher."]}, "run_times": ["a search for a fragment's poses with the learned potential PET-MAD (96 atoms): 804 s on 16 vCPUs (AMD EPYC).", "a search for a step's saddles with the learned potential PET-MAD (97 atoms): 1,674 s on 16 vCPUs (AMD EPYC).", "rev-vdW-DF2 search for a saddle and its ends in our DFT code, with the learned potential PET-MAD choosing the steps (97 atoms): 2,867 s on 16 vCPUs (Intel Xeon).", "rev-vdW-DF2 relaxation of a slab in our DFT code (84 atoms): 35 s on 16 vCPUs (AMD EPYC).", "rev-vdW-DF2 single point on a slab in our DFT code, with a search for lower electronic states, 3 runs (84 to 97 atoms): 18 to 1,004 s each on 16 vCPUs (AMD EPYC, Intel Xeon).", "r²SCAN+rVV10 single point on a slab in our DFT code, with a search for lower electronic states, 2 runs (84 to 97 atoms): 126 to 382 s each on 16 vCPUs (AMD EPYC).", "optB88-vdW single point on a slab in our DFT code, with a search for lower electronic states, 2 runs (84 to 97 atoms): 29 to 58 s each on 16 vCPUs (AMD EPYC).", "RPBE single point on a slab in our DFT code, with a search for lower electronic states, 2 runs (84 to 97 atoms): 28 to 38 s each on 16 vCPUs (AMD EPYC).", "searches for saddles and their ends with a learned potential, and not DFT (97 atoms): 19 s on one shared H100.", "rev-vdW-DF2 force constants of an adsorbate by finite differences in our DFT code, 3 runs (97 atoms): 489 to 1,795 s each on 16 vCPUs (AMD EPYC, Intel Xeon)."]}